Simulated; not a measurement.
{"formula": "Cs2TlRuCl6", "space_group": "Fm-3m", "property": "refractive index and optical absorption", "method": {"name": "r²SCAN+rVV10 by independent particles, moved to HSE06's gap, without excitons, local fields, phonons or spin–orbit coupling", "program": "dft", "known_error": "We have no test on magnets, and in our tests on 54 other crystals with direct gaps over 1.2 eV, it missed the refractive index measured below the gap by 3% on average."}, "notes": ["Spin–orbit coupling, which is left out, may change the gap and this spectrum.", "The onsets share the error of HSE06's gap. In our one test on a magnet of a 4d or 5d metal HSE06's gap was about 2 eV wider than the measured one, and in 44 magnetic insulators of 3d metals it missed by 0.7 eV on average.", "The remaining notes are on the crystal's structure and ground state.", "Without a U, the gap in r²SCAN+rVV10 of a compound with moments on an open d shell can be several times too narrow.", "The magnetic orders were compared without spin–orbit coupling, which is strong on Ru, and can change which is lowest.", "r²SCAN+rVV10 can choose the wrong magnetic order, or give one to a crystal that really has none."], "caution": "Some of these results are doubtful; see the notes after them.", "values": {"refractive_index_at_long_wavelengths": 1.96, "electronic_permittivity": 3.84, "refractive_index_at_589_nm": 2.1, "abbe_number": null, "onset_of_direct_absorption_at_1_per_μm_eV": 2.22, "onset_above_band_gap_eV": 0.14, "onset_of_direct_absorption_at_10_per_μm_eV": 4.2, "direct_absorption_at_589_nm_per_μm": 0, "efficiency_of_an_ideal_solar_cell_0.5_μm_thick_by_direct_absorption_percent": 5.6}, "structure": {"cell": {"a": 10.641}, "sites": [["Cs", "8c", 0.25, 0.25, 0.25], ["Tl", "4a", 0, 0, 0], ["Ru", "4b", 0.5, 0.5, 0.5], ["Cl", "24e", 0.2773, 0, 0]], "relaxed_in": "r²SCAN+rVV10", "starting_structure": "a calculated one from the Open Quantum Materials Database"}, "ground_state": {"method": "r²SCAN+rVV10", "program": "dft", "energy_above_hull_meV_per_atom": 18, "magnetic_order": "ferromagnetic", "kind_of_order_is_decided_in_this_method": false}, "notes_on_the_results": {"notes": ["Every transition is moved up by 1.51 eV, which makes the least direct gap 2.22 eV, as in HSE06. The band gap in HSE06 is 2.08 eV, and without phonons nothing is absorbed between the two.", "The transition across r²SCAN+rVV10's least direct gap, at X, is forbidden or nearly so: its Kane energy 2|p|²/m is under 0.01 eV. No transition at that point up to 3.0 eV higher has a mean Kane energy of 1 eV.", "Up to 9 eV, the mean ε₂, smoothed by 0.1 eV, has peaks of 0.64 at 2.3 eV, 6.5 at 4.8 eV and 2.7 at 7.2 eV.", "The mean index doesn't rise from 656 nm to 486, where it is 2.04 and 2.01, so it has no Abbe number.", "Sunlight (AM1.5G) offers 12.8 mA/cm² above the band gap of 2.08 eV, of which a film 500 nm thick on a mirror, with no reflection at its front, absorbs 3.5 by direct transitions. With only the radiative loss of a perfect absorber with that gap, a film's efficiency would be 5.6%. That is as uncertain as the absorption near the edge.", "The shift exceeds the gap that it corrects, so the strength of the absorption near the edge is uncertain. Where that absorption is strong, the index is uncertain too, even at long wavelengths. In a magnet one shift for all transitions is crude, and those within an ion's own shell, which colour many such crystals, are missing. Its magnetic order, with its orbitals, has less symmetry than the given structure, and so adds to any difference between polarisations. Domains, or warmth, would average that part out. With Tl, spin–orbit coupling could lower the edge by anything from almost nothing to about 1.2 eV, and no value from this spectrum is corrected for that. If p, d or f levels of Tl form a band edge, spin–orbit coupling mixes them, which can brighten a weak or forbidden transition, though not one that parity forbids.", "The order of its spins splits polarisations that the given structure makes alike, so the spread of the onsets is unsure, and the birefringence may owe something to that order.", "The remaining notes are on the crystal's structure and ground state.", "The crystal's relaxation began in space group R-3 with 10 atoms in the primitive cell, and ended within 0.03 Å of the higher symmetry of space group Fm-3m.", "The magnetic order is undecided, since the lowest states are too close to rank with confidence. The spins lie 7.5 Å or more apart and hardly couple, so they would be paramagnetic at all but the lowest temperatures."]}, "run_times": {"this_property": ["HSE06 single point with band energies (10 atoms, 3×3×3 k-mesh, bands at 3 k-points, spin-polarised): 31 s on 16 vCPUs (Intel Xeon).", "r²SCAN+rVV10 single point with independent-particle optics (10 atoms, 324 k-points, 104 bands, k·p interpolation between the k-points, spin-polarised): 68 s on 16 vCPUs (Intel Xeon).", "r²SCAN+rVV10 single point with independent-particle optics (10 atoms, 324 k-points, 1 k-point for the optics, 22 empty bands, spin-polarised): 59 s on 16 vCPUs (Intel Xeon).", "Together these used 42 vCPU-minutes."]}}